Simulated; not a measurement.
{"film": "amorphous In–Ga–Zn oxide (In:Ga:Zn = 1:3:6)", "defect": "an oxygen vacancy", "method": "Plane-wave PAW DFT in VASP 6.6.1, with the potentials In_d, Ga_d_GW, Zn, O and H, at 450 eV, in a periodic amorphous cell of about 72 metal atoms, made self-consistent at the one k-point (¼, ¼, ¼). Each run begins with a rough one in PBEsol, which in a charged cell gives a BRMIX warning, as it starts from neutral atoms. Every run is a single point at a structure that r²SCAN relaxed in our DFT code, in a cell that a learned potential had quenched. A defect's structure is a minimum from a search about one site. It needn't be the lowest there, nor its charge the stable one. The cell has one defect for about 100 O, and a uniform background cancels any charge. Its O are matched to the perfect film's by the least movement, which also names any vacant site, and a distance from the defect is from the nearest of that site and its H. The O K edge is the absorption of X-rays by one O's 1s electron, in the dipole approximation, as the mean of three polarisations. The cell is made self-consistent, without spin, with a whole 1s electron or half of one taken from that O and from the cell, in the meta-GGA r²SCAN or LAK. With that density held, the empty levels are found at four special k-points. A line's energy is its level, plus the cost in total energy of the whole hole in the same functional, plus one constant for each method, which puts crystalline ZnO's highest peak at 537.6 eV, the median of seven published spectra, which span 1.1 eV. Lines are Gaussians, 1 eV wide at half height, and there are no vibrations or excitations of a second electron. Everything is for 528 to 548 eV. The edge is where the cross-section first reaches 0.25 Mb, the mean energy is weighted by it, and a peak is a maximum that stands out by 3% of the highest. An initial-state shift is the depth of r²SCAN's 1s level with no hole, less the mean in the perfect cell. For that, the levels of the half of the atoms that lie furthest from the defect are aligned with the perfect cell's. The O is the hydroxyl's, or at a vacancy the one within 4 Å whose level the vacancy changes most, up or down. It's compared with the O at the same site of the perfect film. A film's spectrum would be the mean over all its O. The initial-state shifts aren't corrected for the charged defect's periodic images or background. In, Ga and Zn count as bonded to O within 2.65, 2.35 and 2.5 Å, and to H within 2.45, 2.2 and 2.25, and H to O within 1.3.", "film's_making": "The film is modelled by 8 cubic, periodic and stoichiometric cells of 154 atoms, with no surface and no hydrogen of their own. A learned potential cooled each from a melt, at 10 K/ps from 1,900 to 700 K, at no pressure. r²SCAN relaxed the cells to zero pressure, though a cube keeps a shear stress of about 1 GPa, and aged them: it put a vacancy (neutral, and +2) or a proton at each O, or a hydride beside each metal atom, relaxed, undid that and relaxed again, and kept any form that was over 0.04 eV lower with no O–O or metal–metal bond. A wider search can still find lower ones. A sputtered or ALD film isn't made so, and its structure may differ.", "known_errors": "At three sites in r²SCAN with a whole hole, a 3×3×3 mesh in place of the four k-points changed the cross-section by 1% on average, and moved the edge and peaks by at most 0.1 eV, though a faint peak can come or go. No larger cell was tried, and no second code has repeated a spectrum.", "lab_check": "Six measured peaks of crystalline β-Ga₂O₃, In₂O₃ and Mg(OH)₂ were compared with our nearest ones. On the scale that we had fixed beforehand, from the highest peaks of ZnO and MgO, r²SCAN's with a whole hole were 1.0 eV off on average, or 30% of the peaks' spacing, which misses our bar of 15%. That matched different peaks of MgO, so after seeing the spectra we set the scale here on ZnO alone. On it the miss is 0.5 eV (15%) with a whole hole in either functional, which is no fresh test. Half a hole does as well on the oxides, but gives no separate first peak in the hydroxide. The heights weren't checked, and we found no measured spectrum of a film like these or of a defect.", "series": "O K edges: oxygen vacancies in amorphous In–Ga–Zn oxide (In:Ga:Zn = 1:3:6)", "cell": {"name": "cell 6, site 73", "atoms_with_no_defect": "In7 Ga21 Zn42 O84", "side_Å": 12.43, "film's_density_g/cm³": 5.44}, "charge": "+2", "metals_about_the_vacant_site_in_the_perfect_film": "Ga2Zn2", "atoms_within_4_Å_of_the_defect_or_described_below,_by_their_numbers_in_this_cell,_xyz_in_Å": "the vacant site: 0.00 0.00 0.00; Zn 58: -0.60 -0.31 1.98; O 105: -1.60 -1.35 0.41; Ga 15: -1.63 -1.33 -1.39; Zn 42: -0.96 2.03 -1.17; O 114: 0.06 -1.87 -1.97; O 97: -2.08 0.52 -1.80; O 142: 2.49 1.26 0.34; O 116: 1.20 -0.04 2.73; O 138: 1.99 0.58 -2.47; O 82: 2.82 -1.50 -0.49; Ga 26: 1.50 -2.68 -1.07; Ga 16: 3.08 0.23 -1.04; Zn 53: -0.81 -2.98 1.09; O 84: -2.29 0.53 2.34; O 139: -1.73 2.81 0.45; O 146: 0.88 2.99 -1.43; Zn 49: 0.96 -0.76 -3.30; O 112: -0.52 -2.08 2.84; Ga 19: 2.06 2.99 0.03; Zn 50: 2.99 0.60 2.09; O 121: 0.82 -3.67 0.24; Ga 9: -2.36 2.37 2.16", "about_this_form": ["The film doesn't go back once this defect is undone, so its changes include a lasting rearrangement."], "O": "atom 97", "is": "the most changed O within 4 Å", "neighbours_(and_how_many_O_each_metal_has)": "Ga at 1.96 Å (4 O), Ga at 1.98 Å (4 O), Zn at 1.98 Å (4 O), Zn at 2.24 Å (4 O)", "from_the_defect_Å": 2.81, "in_the_perfect_film": "Ga at 1.81 Å (4 O), Zn at 1.92 Å (5 O), Zn at 1.94 Å (4 O)", "moved_from_there_Å": 0.52, "initial-state_shift_in_r²SCAN_eV": 0.93, "of_which_the_change_from_the_perfect_film_eV": 1.31, "absorption_in_the_perfect_film": {"cross-section_in_Mb_at_every_0.5_eV_from_528_eV": {"r²SCAN, whole hole": "0.00 0.00 0.00 0.00 0.00 0.01 0.04 0.11 0.22 0.32 0.46 0.64 0.83 0.99 1.08 0.93 0.88 1.01 1.08 0.95 0.74 0.58 0.51 0.49 0.46 0.40 0.40 0.45 0.45 0.45 0.46 0.44 0.41 0.38 0.35 0.35 0.36 0.36 0.37 0.38 0.40", "r²SCAN, half a hole": "0.00 0.00 0.00 0.00 0.01 0.03 0.08 0.15 0.21 0.28 0.39 0.51 0.64 0.87 1.03 1.00 1.04 1.16 1.23 1.16 0.97 0.81 0.71 0.67 0.56 0.50 0.55 0.60 0.62 0.61 0.56 0.52 0.49 0.44 0.41 0.42 0.42 0.42 0.43 0.44 0.46", "LAK, whole hole": "0.00 0.00 0.00 0.00 0.00 0.01 0.04 0.12 0.23 0.33 0.46 0.66 0.86 1.02 1.05 0.87 0.86 0.97 1.01 0.90 0.70 0.56 0.50 0.47 0.45 0.38 0.38 0.43 0.44 0.43 0.44 0.43 0.40 0.38 0.36 0.35 0.35 0.35 0.36 0.38 0.39"}, "peaks_in_eV_(and_Mb)": {"r²SCAN, whole hole": "534.9 (1.09), 536.9 (1.08), 542.9 (0.46)", "r²SCAN, half a hole": "537.0 (1.23), 542.1 (0.62)", "LAK, whole hole": "534.8 (1.07), 536.9 (1.01), 542.9 (0.44)"}, "edge_eV": {"r²SCAN, whole hole": 532.15, "r²SCAN, half a hole": 532.29, "LAK, whole hole": 532.12}, "mean_energy_eV": {"r²SCAN, whole hole": 538.73, "r²SCAN, half a hole": 539.07, "LAK, whole hole": 538.69}}, "absorption_with_the_defect": {"cross-section_in_Mb_at_every_0.5_eV_from_528_eV": {"r²SCAN, whole hole": "0.00 0.00 0.00 0.00 0.00 0.00 0.00 0.02 0.09 0.27 0.59 0.98 1.25 1.17 1.03 0.94 0.88 0.94 1.03 1.05 0.99 0.76 0.52 0.42 0.40 0.38 0.35 0.31 0.30 0.32 0.35 0.38 0.40 0.43 0.44 0.46 0.44 0.38 0.34 0.32 0.32", "r²SCAN, half a hole": "0.00 0.00 0.00 0.00 0.00 0.00 0.01 0.05 0.15 0.30 0.51 0.78 1.01 1.10 1.10 1.06 1.04 1.09 1.19 1.37 1.38 1.08 0.77 0.63 0.55 0.48 0.42 0.39 0.40 0.41 0.43 0.46 0.49 0.52 0.56 0.53 0.46 0.41 0.38 0.38 0.39", "LAK, whole hole": "0.00 0.00 0.00 0.00 0.00 0.00 0.01 0.04 0.14 0.35 0.64 0.95 1.12 1.06 0.99 0.93 0.88 0.92 0.98 1.00 0.96 0.74 0.50 0.40 0.38 0.36 0.33 0.30 0.28 0.30 0.33 0.36 0.40 0.43 0.44 0.46 0.43 0.37 0.33 0.31 0.31"}, "peaks_in_eV_(and_Mb)": {"r²SCAN, whole hole": "534.1 (1.25), 537.4 (1.05), 545.5 (0.46)", "r²SCAN, half a hole": "534.7 (1.11), 537.8 (1.42), 545.1 (0.56)", "LAK, whole hole": "534.0 (1.12), 537.5 (1.00), 545.5 (0.46)"}, "edge_eV": {"r²SCAN, whole hole": 532.46, "r²SCAN, half a hole": 532.35, "LAK, whole hole": 532.3}, "mean_energy_eV": {"r²SCAN, whole hole": 538.49, "r²SCAN, half a hole": 538.79, "LAK, whole hole": 538.45}}, "change_from_the_perfect_film_eV": {"edge": {"r²SCAN, whole hole": 0.3, "r²SCAN, half a hole": 0.06, "LAK, whole hole": 0.17}, "mean energy": {"r²SCAN, whole hole": -0.23, "r²SCAN, half a hole": -0.28, "LAK, whole hole": -0.23}}, "run_times": ["r²SCAN ground state, with core levels and field gradients, in VASP, 2 runs (153 to 154 atoms): 434 to 593 s each on 16 vCPUs (AMD EPYC, Intel Xeon).", "r²SCAN single point with a core hole, and its absorption at that density, in VASP, 2 runs (153 to 154 atoms): 1,740 to 2,000 s each on 16 vCPUs (AMD EPYC).", "r²SCAN single point with half a core hole, and its absorption at that density, in VASP, 2 runs (153 to 154 atoms): 1,261 to 1,290 s each on 16 vCPUs (AMD EPYC, Intel Xeon).", "LAK single point with a core hole, and its absorption at that density, in VASP, 2 runs (153 to 154 atoms): 1,723 to 1,972 s each on 16 vCPUs (AMD EPYC, Intel Xeon).", "LAK ground state, with core levels and field gradients, in VASP, 2 runs (153 to 154 atoms): 616 to 950 s each on 16 vCPUs (AMD EPYC, Intel Xeon)."]}